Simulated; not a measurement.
{"material": "rutile TiO₂ with 4 Sc for Ti and 4 Ta for Ti in 8 formula units, in the lowest arrangement found, stress-free", "wanted": "its permittivity, soft modes and gap, as a capacitor's dielectric", "series": ["rutile TiO₂ with 4 M for Ti and 4 Ta for Ti in 8 formula units, in the lowest arrangement found, stress-free: M changes", "rutile TiO₂ with 4 Sc for Ti in 8 formula units, made neutral, in the lowest arrangement found, stress-free: what makes it neutral changes", "rutile TiO₂ with 4 Sc for Ti and 4 M for Ti in 8 formula units, in the lowest arrangement found, stress-free: M changes", "rutile TiO₂ with n times 1 Sc for Ti and 1 Ta for Ti, in the lowest arrangement found, stress-free: the share changes"], "method": "Plane-wave PAW DFT in VASP 6.6.1 (a patched build, r10), at 0 K and without spin, in a neutral periodic cell, Sc₄Ta₄O₁₆. It has a cutoff of 600 eV, mostly the GW potentials, a correction for Pulay stress, and 16 k-points, moved a quarter of a step off Γ. The learned potential PET-MAD relaxed all 7 distinct arrangements of the added and missing atoms. It then searched for distortions from 188 shaken starts, and PBEsol relaxed its lowest minimum. The arrangements had two searches, of which the second and longer favoured symmetric ones, and replaced the first only if PBEsol put it 3 meV per formula unit lower. As the cell repeats, its added Sc and Ta atoms form an endless network of sites under 4.7 Å apart. Each functional relaxed the atoms and the lattice itself, and went on downhill wherever a vibration at Γ was unstable, alone or with a strain, whose stiffness was taken from the learned potential. So only distortions with this cell's period were tried. Force constants are by central differences: along all 69 directions in PBEsol, and along the soft and polar ones (11 in r²SCAN+rVV10 and 11 in the LDA) in the others, with PBEsol's between the rest. Optical permittivities and Born charges are by perturbation theory, which VASP doesn't have for meta-GGAs. So each permittivity that is labelled r²SCAN+rVV10 has that functional's structure and forces, but PBEsol's optical part and Born charges on that structure. For fields of 1 MV/cm, the atoms are relaxed at fixed strain under the field's forces on their zero-field Born charges, with the symmetry that the field leaves. Gaps are on a finer mesh through Γ. A hybrid's is for the r²SCAN+rVV10 structure, as PBEsol's gap there plus the hybrid's change from it on a coarse mesh. The dielectric-dependent hybrid is PBE0 with its share of exact exchange set to 1 over PBEsol's mean optical permittivity there.", "definitions": "Permittivities are relative and at fixed strain, for one domain with classical ions at 0 K, and have no part from moving walls, hopping defects or carriers. a, b and c are the conventional axes of the ideal rutile structure, as this cell deforms them. Where it shears them, values along a, b and c are along the three perpendicular directions that lie nearest to them. A mean is a third of the trace. A numerical range is for every force constant being 0.1 eV/Å² stiffer or softer, and a permittivity is given as over a value where a direction that carries a dipole is too flat to resolve. The permittivity between two fields is the change in electric displacement over the change in field, each applied to the relaxed cell. An axis's soft mode is the lowest transverse vibration that gives at least a tenth of the ions' permittivity along it, or else the one that gives most. Where several give about a tenth, a slight change in the forces can change which that is. A negative frequency is an imaginary one. A polar distortion is one that allows a polarisation which the ions on their ideal sites wouldn't, and may be only a dopant's off-centring. Shifts are from the nearest ideal sites, less the anions' mean shift. Their polarisation has no part from the electrons, and includes that of the atoms that move around a dopant or vacancy, which isn't ferroelectricity. Space groups hold within 0.012 Å, and coordinations are Hoppe's effective ones. A cell's framework is the bonds of the cations on Ti's sites, up to 1.3 times each one's mean length. The cell counts as its phase while it keeps most of the ideal framework's bonds, gains few others, and keeps roughly its shape, so it may be tilted, distorted, or rebuilt around a dopant.", "known_errors": ["Against measurements, where the first method is judged by marks that were set beforehand. In these checks alone, a cell with any polar distortion counts as having a 1/ε of 0, since none of the measured crystals is ferroelectric.", "1/ε of rutile, anatase, SnO₂ and GeO₂ at room temperature, in r²SCAN+rVV10, PBEsol and the LDA: 7 values are off by a mean 27%, 31% and 21%, or with signs −23%, −31% and −19% (mark 20%). That misses.", "1/ε of rutile, titanates and BaZrO₃ under 50 K, in r²SCAN+rVV10, PBEsol and the LDA: 6 values are off by a mean 32%, 49% and 31%, or with signs −27%, −49% and −2.7% (mark 20%). That misses.", "1/ε between undoped oxides or their axes, in r²SCAN+rVV10, PBEsol and the LDA: 20 changes are off by 23%, 24% and 26% of their mean size (mark 50%); the sign is right in 20, 20 and 20 of 20 (mark 80%). That passes. Scored again afterwards, with each polar cell's own permittivity: 20 changes are off by 24%, 26% and 26% of their mean size; the sign is right in 20, 19 and 20 of 20.", "1/ε with doping or alloying, in rutile, perovskites and MgO, where Al in rutile has only a sign, in r²SCAN+rVV10, PBEsol and the LDA: 7 changes are off by 132%, 122% and 136% of their mean size (mark 50%); the sign is right in 8, 5 and 7 of 10 (mark 80%). That misses. Scored again afterwards, with each polar cell's own permittivity: 7 changes are off by 62%, 72% and 63% of their mean size; the sign is right in 8, 6 and 7 of 10.", "SrTiO₃'s permittivity between ±1 MV/cm at room temperature, from a fit that is probably extrapolated, and which of two directions in rutile a field lowers more, in r²SCAN+rVV10, PBEsol and the LDA: 1 value is off by 39%, 54% and 17%, or with signs 39%, 54% and 17% (mark 30%); the sign is right in 1, 1 and 1 of 1 (mark 100%). That misses.", "Undoped oxides' soft modes at room temperature, in r²SCAN+rVV10, PBEsol and the LDA: 11 values are off by a mean 17%, 27% and 15%, or with signs −14%, −27% and −9% (mark 15%). That misses.", "Undoped oxides' lattice constants at room temperature, in r²SCAN+rVV10, PBEsol and the LDA: 12 values are off by a mean 0.2%, 0.3% and 1.2%, or with signs −0.2%, −0.3% and −1.2% (mark 0.5%). That passes.", "Undoped oxides' optical permittivity, which for the first method is PBEsol's on its structure, in r²SCAN+rVV10, PBEsol and the LDA: 7 values are off by a mean 15%, 16% and 15%, or with signs 15%, 16% and 15% (mark 10%). That misses.", "Undoped oxides' gaps, mostly optical ones, in HSE06, the dielectric-dependent hybrid, r²SCAN+rVV10, PBEsol and the LDA: 18 values are off by a mean 8%, 6%, 29%, 42% and 40%, or with signs −2.6%, 3.0%, −29%, −42% and −40% (mark 10%); 11 changes are off by 38%, 20%, 38%, 48% and 43% of their mean size (mark 50%); the sign is right in 10, 11, 10, 9 and 10 of 11 (mark 80%). That passes.", "Undoped rutile TiO₂ is much too soft here. Its permittivity in r²SCAN+rVV10 is about 270 along a and 440 along c, against a measured 90 and 167 at room temperature, and 115 and 251 at 4 K (Samara and Peercy). So it probably turns polar too readily with strain or dopants. In PBEsol even the stress-free crystal distorts, by its vibration at (½, ½, ¼), which the real one doesn't.", "A ferroelectric cell's permittivity is that of one frozen domain. So a dopant or strain that makes it more polar can lower it here, and yet raise it at room temperature, by bringing the Curie point nearer. No such permittivity has a check against measurements.", "A finer k-mesh moved a soft mode's force constant by up to 0.1 eV/Å² in rutile, anatase and SrTiO₃, which is about 3% of a permittivity of 100, and 30% of one of 1,000. Equivalent axes can differ by as much. Four cases were repeated whole on finer meshes, which moved their gaps by under 1%.", "In the first 63 repeats in Quantum ESPRESSO, with other potentials, PBEsol's 1/ε differed by a median 3%. Soft crystals differed more: KTaO₃'s permittivity was about 330 here and 2,500 there, and BaO's 109 and 75.", "A doped cell is one arrangement, and not an average over them. So the arrangement, and the cell's shape, can decide the sign of a change, and of a trend with the share.", "The learned potential slightly favours polar forms. Of the first 135 cells that were searched again from another seed, two ended lower, by 1 and 4 meV per formula unit. "], "static_permittivity_along_a_b_c": {"r²SCAN+rVV10": [35.7, 35.7, 29.8], "PBEsol": [38.4, 38.4, 32.7], "LDA": [35.2, 35.2, 30.3]}, "mean_static_permittivity": {"r²SCAN+rVV10": 33.7, "PBEsol": 36.5, "LDA": 33.5}, "optical_permittivity_along_a_b_c": {"PBEsol on the r²SCAN+rVV10 structure": [5.17, 5.17, 5.62], "PBEsol": [5.17, 5.17, 5.62], "LDA": [5.21, 5.21, 5.67]}, "along b (the most polarisable axis in PBEsol)": {"static_permittivity's_numerical_range": {"r²SCAN+rVV10": [35.2, 36.1], "PBEsol": [37.9, 39.0], "LDA": [34.7, 35.6]}, "permittivity_between_fields_of_±1_MV_per_cm": {"r²SCAN+rVV10": 35.6, "PBEsol": 38.4, "LDA": 35.1}, "polarisation_gained_in_each_field_uC_per_cm2": {"r²SCAN+rVV10": [3.06, 3.06], "PBEsol": [3.31, 3.31], "LDA": [3.02, 3.02]}, "energy_stored_in_each_field_J_per_cm3": {"r²SCAN+rVV10": [1.53, 1.53], "PBEsol": [1.65, 1.65], "LDA": [1.5, 1.5]}}, "soft_mode_along_a_b_c_per_cm": {"r²SCAN+rVV10": [186, 186, 299], "PBEsol": [179, 179, 281], "LDA": [185, 185, 300]}, "its_share_of_the_ions'_permittivity": {"r²SCAN+rVV10": [0.24, 0.24, 0.96], "PBEsol": [0.26, 0.26, 0.96], "LDA": [0.24, 0.24, 0.96]}, "the_cell's_lowest_and_highest_optical_vibration_per_cm": {"PBEsol": [58, 845]}, "gap_eV": {"r²SCAN+rVV10": 3.67, "PBEsol": 3.15, "LDA": 3.14, "HSE06": 4.77, "dielectric-dependent hybrid": 4.94}, "dielectric-dependent_hybrid's_share_of_exact_exchange": 0.188, "space_group": {"r²SCAN+rVV10": "P-42_1m", "PBEsol": "P-42_1m", "LDA": "P-42_1m"}, "a_b_c_A": {"r²SCAN+rVV10": [4.739, 4.739, 3.143], "PBEsol": [4.746, 4.746, 3.135], "LDA": [4.709, 4.709, 3.113]}, "angles_deg": {"r²SCAN+rVV10": [90.0, 90.0, 90.0], "PBEsol": [90.0, 90.0, 90.0], "LDA": [90.0, 90.0, 90.0]}, "volume_per_formula_unit_A3": {"r²SCAN+rVV10": 35.3, "PBEsol": 35.3, "LDA": 34.51}, "what_explains_them_in_r²SCAN+rVV10": {"by_element": {"Sc": {"mean_bond_A": 2.101, "shortest_bond_A": 2.069, "coordination": 6.0, "largest_shift_A": 0.0, "mean_PBEsol_born_charge_along_a_b_c_e": [4.04, 4.04, 5.12]}, "Ta": {"mean_bond_A": 1.984, "shortest_bond_A": 1.931, "coordination": 5.9, "largest_shift_A": 0.04, "mean_PBEsol_born_charge_along_a_b_c_e": [7.14, 7.14, 7.26]}, "O": {"largest_shift_A": 0.1, "mean_PBEsol_born_charge_along_a_b_c_e": [-2.8, -2.8, -3.09]}}, "framework's_bonds": {"ideal": 48, "lost": 0, "new": 0}, "valence_edge": {"over_the_mean_potential_at_the_oxygen_cores_eV": 122.4, "elements'_shares": {"O": 1.0}}, "conduction_edge": {"over_the_mean_potential_at_the_oxygen_cores_eV": 126.07, "elements'_shares": {"Ta": 0.67, "Sc": 0.23, "O": 0.09}}}, "changes": {"from": "rutile TiO₂, stress-free", "1000 over the mean static permittivity": {"r²SCAN+rVV10": 26.6, "PBEsol": 25.3, "LDA": 25.7, "methods_agree_on_the_sign": "yes"}, "the permittivity between fields of ±1 MV/cm along the most polarisable axis": {"r²SCAN+rVV10": -268.4, "PBEsol": -376.6, "LDA": -236.9, "methods_agree_on_the_sign": "yes"}, "the gap, in eV": {"r²SCAN+rVV10": 1.46, "PBEsol": 1.28, "LDA": 1.3, "HSE06": 1.37, "dielectric-dependent hybrid": 1.94, "methods_agree_on_the_sign": "yes"}}, "r²SCAN+rVV10_structure": {"cell_A": [[4.739, 4.739, 0.0], [4.739, -4.739, 0.0], [-4.739, 0.0, -6.286]], "fractional_positions": {"Sc": "0.3748 0.8748 0.7497; 0.8748 0.3748 0.7497; 0.2502 0.2502 0.5003; 0.7502 0.7502 0.5003", "Ta": "0.1282 0.6282 0.2564; 0.6282 0.1282 0.2564; 0.9968 0.9968 0.9936; 0.4968 0.4968 0.9936", "O": "0.3821 0.1905 0.7643; 0.3821 0.5738 0.7643; 0.0512 0.7429 0.4857; 0.4345 0.7429 0.4857; 0.1179 0.3193 0.2357; 0.1179 0.9164 0.2357; 0.2086 0.5071 0.0143; 0.8821 0.0738 0.7643; 0.8821 0.6905 0.7643; 0.5512 0.2429 0.4857; 0.9345 0.2429 0.4857; 0.6179 0.4164 0.2357; 0.3057 0.0071 0.0143; 0.7086 0.0071 0.0143; 0.6179 0.8193 0.2357; 0.8057 0.5071 0.0143"}}, "run_times": ["a search with the learned potential PET-MAD, 3 runs (24 atoms): 56 to 146 s each on 16 vCPUs (AMD EPYC, Intel Xeon).", "a search with the learned potential PET-MAD, 3 runs (24 atoms): 140 to 158 s each on 32 vCPUs (AMD EPYC, Intel Xeon).", "PBEsol relaxation in VASP, 7 runs (24 atoms): 63 to 468 s each on 16 vCPUs (AMD EPYC, Intel Xeon).", "PBEsol forces on displaced atoms in VASP, 3 runs (24 atoms): 858 to 1,813 s each on 16 vCPUs (AMD EPYC).", "r²SCAN+rVV10 relaxation in VASP, 3 runs (24 atoms): 370 to 1,092 s each on 16 vCPUs (AMD EPYC, Intel Xeon).", "PBEsol permittivity and Born charges by perturbation theory in VASP, 3 runs (24 atoms): 752 to 2,305 s each on 16 vCPUs (AMD EPYC).", "r²SCAN+rVV10 forces on displaced atoms in VASP, 5 runs (24 atoms): 489 to 1,034 s each on 16 vCPUs (AMD EPYC, Intel Xeon).", "r²SCAN+rVV10 relaxation under constant forces in VASP (24 atoms): 923 s on 16 vCPUs (AMD EPYC).", "r²SCAN+rVV10 levels on a fine mesh in VASP (24 atoms): 790 s on 16 vCPUs (AMD EPYC).", "PBEsol relaxation under constant forces in VASP (24 atoms): 265 s on 16 vCPUs (AMD EPYC).", "PBEsol levels on a fine mesh in VASP, 4 runs (24 atoms): 353 to 521 s each on 16 vCPUs (AMD EPYC).", "LDA relaxation in VASP, 3 runs (24 atoms): 101 to 450 s each on 16 vCPUs (AMD EPYC, Intel Xeon).", "LDA forces on displaced atoms in VASP, 3 runs (24 atoms): 176 to 682 s each on 16 vCPUs (AMD EPYC, Intel Xeon).", "LDA permittivity and Born charges by perturbation theory in VASP (24 atoms): 1,068 s on 16 vCPUs (Intel Xeon).", "LDA relaxation under constant forces in VASP (24 atoms): 244 s on 16 vCPUs (AMD EPYC).", "LDA levels on a fine mesh in VASP (24 atoms): 268 s on 16 vCPUs (AMD EPYC).", "HSE06 single point in VASP, 3 runs (24 atoms): 945 to 2,399 s each on 32 vCPUs (AMD EPYC, Intel Xeon).", "dielectric-dependent hybrid single point in VASP (24 atoms): 898 s on 32 vCPUs (AMD EPYC)."]}